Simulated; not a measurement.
{"formula": "CsKUCl6", "space_group": "P-31c", "property": "magnetic ordering temperature, exchange couplings and magnons", "method": {"name": "r²SCAN+U (U = 1 eV on uranium) fit to collinear orders' energies, with a classical Monte Carlo", "program": "The DFT code and UppASD 6.0.2", "known_error": "Our tests had too few crystals with such spins to give its error."}, "notes": ["These values belong to the calculated collinear order, which may well not be the real one, and another order would have others.", "The couplings are from the energies of collinear orders, with the relaxed crystal held. 9 runs were made, in cells of up to 36 atoms. The k-meshes have 9 to 18 points.", "The remaining notes are on the crystal's structure and ground state.", "The ground state's moments on uranium are the spins alone, without the orbital moments that spin–orbit coupling brings. The real moments on uranium, and their order, may be quite different, or they may vanish.", "In our tests on UO₂, CeO₂ and CeF₃, the gap in r²SCAN+U was about 1 to 3 eV too narrow (against the measured gaps in Chen and Kaltsoyannis, J. Phys. Chem. C 126, 11426, 2022; Lukens et al., Chemical Science, 2023; and Itoh et al., Journal of Luminescence, 2009).", "With spin–orbit coupling a gap in r²SCAN+U is usually too narrow, so it needn't be nearer the real one than the gap without.", "r²SCAN+U can choose the wrong magnetic order, or give one to a crystal that really has none."], "caution": "Some of these results are doubtful; see the notes after them.", "structure": {"cell": {"a": 7.737, "c": 14.043}, "sites": [["Cs", "2b", 0, 0, 0], ["K", "2c", "1/3", "2/3", 0.25], ["U", "2d", "2/3", "1/3", 0.25], ["Cl", "12i", 0.048, 0.3961, 0.641]], "relaxed_in": "r²SCAN+U (U = 1 eV on uranium)", "starting_structure": "a calculated one from the Alexandria database"}, "values": {"curie_temperature_K": null}, "ground_state": {"method": "r²SCAN+U", "program": "dft", "energy_above_hull_meV_per_atom": 29, "magnetic_order": "ferromagnetic", "kind_of_order_is_decided_in_this_method": false}, "notes_on_the_results": {"notes": ["The fit is too poor for any of the figures below to be given as a value. Such a misfit comes from couplings of more than two spins, from orbitals that are filled differently in different orders, or from longer couplings than could be fitted.", "They are fitted to E = −Σ J e·e over pairs of unit vectors, so a positive J favours parallel spins. There are 2 couplings, out to 8.3 Å, which take in those of longer bonds. Of the couplings, 1 is too small to tell from none, and taken as none. The fit misses the energies by 0.00 meV per spin, where those energies span 0.02 meV per spin. The spins are U 2.0 μB, by the orders' net moments. Spin–orbit coupling is left out, and the functional describes the f moments of U badly, so what follows may be far from the truth.", "No coupling reaches 0.01 meV, so its spins are as good as free, and there are no values.", "The remaining notes are on the crystal's structure and ground state.", "The magnetic order is undecided, since the lowest states are too close to rank with confidence. The spins lie 7.7 Å or more apart and hardly couple, so they would be paramagnetic at all but the lowest temperatures."]}, "run_times": {"this_property": ["r²SCAN+U single point, 2 runs (18 atoms, 18 k-points, spin-polarised): 69 to 94 s each on 4 vCPUs (Intel Xeon).", "r²SCAN+U single point, 7 runs (36 atoms, spin-polarised): from 18 s (9 k-points) to 34 s (12 k-points) on 16 vCPUs (AMD EPYC), summing to 2.8 min.", "Together these used 56 vCPU-minutes."]}}